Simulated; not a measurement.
{"conductor": "Ru (hcp)", "boundary": "Σ7 (21-30)[0001] symmetric tilt boundary", "disorientation_deg": 21.8, "guest": "Ta", "series": ["The resistance that guests add to the Σ7 (21-30)[0001] symmetric tilt boundary of Ru (hcp)", "The resistance that Ta adds to conductors' grain boundaries"], "method": "Landauer transmission at zero bias between two semi-infinite perfect crystals, from plane-wave PAW DFT in our DFT code, in r²SCAN, PBEsol and LAK (the meta-GGA of Lebeda, Aschebrock and Kümmel), all on one structure. The junction's potential comes from a slab of 109 atoms, with about 15 Å or more of each crystal, k-points that span 38 Å or more, a Gaussian smearing of 0.1 eV and no search for lower electronic states. Each crystal's potential comes from a bulk run of its own. The plane waves fade out smoothly around 450 eV in r²SCAN, 360 eV in PBEsol and 570 eV in LAK. The conductance per area, G, is averaged over the electrons' energies at 300 K, with the atoms at rest, and is summed over 972 inequivalent k-points in r²SCAN, which the program refined. With G₁ and G₂ the perfect crystals' ballistic conductances, the specific resistance is 1/G − (1/G₁ + 1/G₂)/2, a formula that takes the arriving electrons' directions to be randomised. 1 fΩ m² is 10⁻¹⁵ Ω m². Those sizes and methods are of the cell with 3.28 guests per nm². The clean boundary has the same cutoffs, in its own repeat.", "structure_found_by": "The clean boundary is flat, ordered and at 0 K. 1,330 trials on interatomic potentials, ranked by the learned potential PET-MAD, proposed its forms. r²SCAN relaxed the best in a periodic bicrystal, whose boundaries are about 12 Å apart, and this is the lowest that ended soundly, or the simplest that ties with it. It was then set between two perfect crystals at r²SCAN's lattice, which were held at the offset of that bicrystal's grains, and r²SCAN relaxed the 18 Å between them again, in a slab with about 7 Å or more of each. At 1.64 guests per nm², a learned potential proposed the guest's sites, r²SCAN relaxed 7 of them, and the lowest sound one was taken. Each denser cell starts from that site in a smaller repeat, with no new search, so it needn't be the lowest form at its coverage, and whether it would form wasn't calculated. Every cell was relaxed as a bicrystal with guests at one of its two boundaries, whose grains could part and slide, and then between perfect crystals as the clean one was. The guests are an ordered array, and not a random one. The dilute guest had no moment over 0.1 μB, so no cell has spin.", "tests": "On 15 ordered grain boundaries in 11 conductors, 25 Å of each crystal in the slab changed the resistance by at most 0.5%. Relaxing a region about 10 Å thicker around each of those boundaries changed its resistance by at most 2%. As a second code, SIESTA with TBtrans repeated 200 of our smaller ordered boundaries in PBEsol, on the same structures and by the same formula. Of those, 95 had a guest, and 183 were drawn at random. It gave no result on 2 more. Our DFT code's whole resistance differed from SIESTA's by a median 1.3%, and by at most 20%. In seven null tests, in which the guest was the host's own atom in a shaken supercell, the resistance came within 1.5% of the clean boundary's, and our margin for a real change is twice that. Without the refined run, what the guests add in the main method moved by a median 0.2% of the clean boundary's resistance, and by at most 3%, in 51 cells of 19 cases. A null test at copper's coherent twin was then 3.6% off, so without that run the margin is 7% at a boundary that reflects under a tenth.", "lab_check": "We found no usable measurement of what a known amount of an impurity adds to a boundary's resistance. On elemental metals' clean boundaries this method missed its lab check, as in earlier studies, since real polycrystals resisted up to several times as much.", "the_dilute_site": {"about": "In r²SCAN, PBEsol and RPBE, on r²SCAN's structures, scaled to each method's lattice, at a fixed length and at 0 K. A negative energy favours the boundary over the guest's lowest site in the bulk. In 20 tests, twice the area moved such an energy by about 0.04 eV on average (3 to 6% of the mean size), and by 0.2 eV at most. The lab check above isn't of these energies.", "sort": "in place of Ru", "distance_from_the_boundary's_plane_A": 0.73, "segregation_energy_eV": {"r²SCAN": -1.02, "PBEsol": -1.14, "RPBE": -0.97}}, "by_coverage": [{"guests_per_nm2": 1.64, "guests'_spacing_along_their_rows_and_between_those_A": [8.3, 7.3], "doubts": ["Some of these results are doubtful; see the notes after them."], "results": {"r²SCAN": {"specific_resistance_fOhm_m2": 0.639, "conductance_per_fOhm_m2": 0.7569, "perfect_crystal's_ballistic_conductance_per_fOhm_m2": 1.47, "percent_of_channels_reflected": 48.4, "program's_estimate_of_the_k_sum's_error_in_the_conductance_percent": 0.7}, "PBEsol": {"specific_resistance_fOhm_m2": 0.64, "conductance_per_fOhm_m2": 0.7548, "perfect_crystal's_ballistic_conductance_per_fOhm_m2": 1.46, "percent_of_channels_reflected": 48.3, "program's_estimate_of_the_k_sum's_error_in_the_conductance_percent": 0.8}, "LAK": {"specific_resistance_fOhm_m2": 0.647, "conductance_per_fOhm_m2": 0.7535, "perfect_crystal's_ballistic_conductance_per_fOhm_m2": 1.47, "percent_of_channels_reflected": 48.7, "program's_estimate_of_the_k_sum's_error_in_the_conductance_percent": 0.8}}, "clean_boundary's_specific_resistance_fOhm_m2": {"r²SCAN": 0.576, "PBEsol": 0.579, "LAK": 0.579}, "added_resistance_fOhm_m2": {"r²SCAN": 0.064, "PBEsol": 0.06, "LAK": 0.068}, "added_as_percent_of_the_clean": {"r²SCAN": 11, "PBEsol": 10, "LAK": 12}, "agreement": "All 3 methods with a value have it raise the resistance, by 10% to 12%.", "in_r²SCAN": {"guest's_neighbours_within_1.25_times_its_shortest_bonds_A": {"Ru": [2.68, 2.71, 2.77, 2.82, 2.82, 2.92, 2.92, 2.94, 2.94, 3.01, 3.01, 3.18, 3.25]}, "widening_over_the_clean_boundary_A": 0.03, "grains'_slide_from_the_start_A": 0.02, "largest_change_in_a_distance_under_3.5_A_from_the_start_A": 0.02, "guest's_Bader_charge_e": 1.4}, "notes_on_the_results": {"doubts": ["In r²SCAN and PBEsol and LAK this cell or the clean one lacks the second, refined self-consistent run, so their difference is less sure."]}}, {"guests_per_nm2": 3.28, "guests'_spacing_along_their_rows_and_between_those_A": [4.3, 7.2], "doubts": ["Some of these results are doubtful; see the notes after them."], "results": {"r²SCAN": {"specific_resistance_fOhm_m2": 0.67, "conductance_per_fOhm_m2": 0.7391, "perfect_crystal's_ballistic_conductance_per_fOhm_m2": 1.46, "percent_of_channels_reflected": 49.5, "program's_estimate_of_the_k_sum's_error_in_the_conductance_percent": 0.8}, "PBEsol": {"specific_resistance_fOhm_m2": 0.671, "conductance_per_fOhm_m2": 0.7364, "perfect_crystal's_ballistic_conductance_per_fOhm_m2": 1.46, "percent_of_channels_reflected": 49.4, "program's_estimate_of_the_k_sum's_error_in_the_conductance_percent": 0.8}, "LAK": {"specific_resistance_fOhm_m2": 0.68, "conductance_per_fOhm_m2": 0.7342, "perfect_crystal's_ballistic_conductance_per_fOhm_m2": 1.47, "percent_of_channels_reflected": 49.9, "program's_estimate_of_the_k_sum's_error_in_the_conductance_percent": 0.9}}, "clean_boundary's_specific_resistance_fOhm_m2": {"r²SCAN": 0.576, "PBEsol": 0.579, "LAK": 0.579}, "added_resistance_fOhm_m2": {"r²SCAN": 0.094, "PBEsol": 0.092, "LAK": 0.102}, "added_as_percent_of_the_clean": {"r²SCAN": 16, "PBEsol": 16, "LAK": 18}, "agreement": "All 3 methods with a value have it raise the resistance, by 16% to 18%.", "in_r²SCAN": {"guest's_neighbours_within_1.25_times_its_shortest_bonds_A": {"Ru": [2.68, 2.74, 2.75, 2.88, 2.88, 2.89, 2.89, 2.95, 2.95, 2.95, 2.95, 3.34, 3.36]}, "widening_over_the_clean_boundary_A": 0.06, "grains'_slide_from_the_start_A": 0.12, "largest_change_in_a_distance_under_3.5_A_from_the_start_A": 0.18, "guest's_Bader_charge_e": 1.4}, "notes_on_the_results": {"doubts": ["In r²SCAN and PBEsol and LAK this cell or the clean one lacks the second, refined self-consistent run, so their difference is less sure."]}}], "the_boundary": {"about": "In r²SCAN, for the clean boundary in the periodic bicrystal. A bond joins atoms within 3.24 Å. An atom is disturbed if its neighbours lie, as a root mean square, over a tenth of the shortest bond from their places in either grain.", "lattice_constants_A": [2.704, 2.704, 4.262], "energy_J_m2": 1.841, "excess_volume_A3_per_A2": 0.29, "repeat's_area_A2": 30.5, "the_boundary's_plane_is": "no mirror or glide plane", "disturbed_atoms_per_nm2": 32.8, "net_bonds_missing_per_nm2": 9.8, "shortest_distances_A": {"bicrystal": {"Ru–Ru": 2.38}, "bulk": {"Ru–Ru": 2.64}}}, "structure_at_3.28_guests_per_nm2": {"guest's_place_among_the_atoms_between_counted_from_0": 20, "repeat_in_the_plane_A": [[4.2623, 0.0, 0.0], [0.0, 7.1544, 0.0]], "lower_crystal": {"fills_the_heights_below_A": 3.179, "vectors_A": [[4.2623, 0.0, 0.0], [0.0, 7.1544, 0.0], [0.0, -2.5551, 0.8851]], "atoms_A": [["Ru", 1.066, 1.728, 5.687], ["Ru", 3.197, 3.261, 5.982]]}, "atoms_between_A": [["Ru", 3.197, 3.769, 3.329], ["Ru", 1.066, 6.834, 3.912], ["Ru", 3.197, 1.213, 4.212], ["Ru", 1.066, 4.278, 4.806], ["Ru", 3.197, 5.819, 5.086], ["Ru", 1.066, 1.721, 5.695], ["Ru", 3.197, 3.25, 5.984], ["Ru", 1.066, 6.336, 6.55], ["Ru", 3.197, 0.709, 6.897], ["Ru", 1.066, 3.764, 7.453], ["Ru", 3.197, 5.306, 7.707], ["Ru", 1.066, 1.221, 8.38], ["Ru", 3.197, 2.751, 8.683], ["Ru", 1.066, 5.827, 9.144], ["Ru", 3.197, 0.175, 9.531], ["Ru", 1.066, 3.253, 10.154], ["Ru", 3.197, 4.81, 10.305], ["Ru", 1.066, 0.695, 11.097], ["Ru", 3.197, 2.199, 11.372], ["Ru", 1.066, 5.404, 11.675], ["Ta", 3.197, 7.054, 12.876], ["Ru", 1.066, 2.73, 12.869], ["Ru", 3.197, 4.369, 12.869], ["Ru", 1.066, 5.398, 14.064], ["Ru", 3.197, 2.198, 14.362], ["Ru", 1.066, 0.695, 14.638], ["Ru", 3.197, 4.805, 15.432], ["Ru", 1.065, 3.246, 15.589], ["Ru", 3.197, 0.17, 16.206], ["Ru", 1.065, 5.822, 16.594], ["Ru", 3.196, 2.745, 17.06], ["Ru", 1.065, 1.216, 17.36], ["Ru", 3.197, 5.301, 18.03], ["Ru", 1.066, 3.76, 18.282], ["Ru", 3.197, 0.699, 18.842], ["Ru", 1.065, 6.325, 19.189], ["Ru", 3.197, 3.241, 19.75], ["Ru", 1.065, 1.71, 20.041], ["Ru", 3.197, 5.809, 20.656], ["Ru", 1.065, 4.267, 20.932], ["Ru", 3.197, 1.205, 21.529]], "upper_crystal": {"fills_the_heights_above_A": 21.674, "vectors_A": [[-4.2623, 0.0, 0.0], [0.0, -7.1544, 0.0], [0.0, 2.5551, 0.8851]], "atoms_A": [["Ru", 3.197, 5.296, 17.986], ["Ru", 1.065, 3.763, 18.281]]}}, "run_times": ["r²SCAN relaxation between two leads, in our DFT code (73 atoms): 12 s on one H200.", "r²SCAN relaxation of a bicrystal and its third vector, in our DFT code (108 atoms): 117 s on 32 vCPUs (AMD EPYC).", "r²SCAN relaxation of a bicrystal and its third vector, in our DFT code (108 atoms): 14 s on one H200.", "r²SCAN relaxation between two leads, in our DFT code (146 atoms): 19 s on one H100.", "r²SCAN transmission in our DFT code, 2 runs (109 to 218 atoms): 153 to 322 s each on one H100.", "PBEsol transmission in our DFT code, 2 runs (109 to 218 atoms): 145 to 288 s each on one H100.", "LAK transmission in our DFT code, 2 runs (109 to 218 atoms): 170 to 339 s each on one H100.", "r²SCAN transmission in our DFT code (109 atoms): 1,164 s on 32 vCPUs (Intel Xeon).", "PBEsol transmission in our DFT code (109 atoms): 3,491 s on 32 vCPUs (Intel Xeon).", "LAK transmission in our DFT code (109 atoms): 3,828 s on 32 vCPUs (Intel Xeon).", "r²SCAN relaxation of a bicrystal and its third vector, in our DFT code, 2 runs (54 atoms): 72 to 114 s each on 16 vCPUs (AMD EPYC).", "r²SCAN relaxation between two leads, in our DFT code (73 atoms): 90 s on 32 vCPUs (AMD EPYC)."]}